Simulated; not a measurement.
{"formula": "SmNi4Si", "space_group": "Cmmm", "property": "orbital make-up of the electronic states", "method": {"name": "r²SCAN, with Löwdin's projections of the states", "program": "our DFT code", "known_error": "In our tests on 61 crystals, our DFT code and VASP agreed within 0.05 eV on a centre and 1 point on a share nine times in ten, but another choice of orbitals often changes a share by 10 to 60% of itself, and typically moves a centre by 0.1 eV, or by 0.3 for an early metal's d and 0.7 for a metal's p."}, "notes": ["Our DFT code projects the states on free atoms' orbitals, made orthogonal by Löwdin's method, and our own script averages over energy, so counts and shares are approximate.", "A shell's centre is the mean energy of the middle 80% of its filled states, over all its element's atoms, and its marks are the means around their 10% and 90% points. Its count includes its share of the bonds, so a formally empty shell has one too.", "Energies are from the Fermi level, and states are counted down to −12 eV, or −17 for Sm 5d and Si 3p. A shell may have gaps between its marks, so its centre is a mean and needn't be a level. Weight in a distant band can pull a mark far out, and the centre too.", "Densities of states are of both spins, and are converged to about 5%, except beside narrow peaks and in dips. Those at the Fermi level are averaged over about 0.1 eV, so beside a steep edge they take in its tail.", "The rest of the states lies in shells that aren't named, such as most elements' outer s, or in no orbital, as between the atoms. Most metals' empty p shells aren't projected on, so their neighbours' counts and shares take in part of that weight.", "The d shell of Sm is wide enough to take in part of the neighbours' states, so its weight in the filled states and at the Fermi level can be too high.", "The remaining notes are on the crystal's structure and ground state.", "Sm is calculated as trivalent, with its 4f electrons held in the core, so their moment and levels are left out. Its PAW file is pslibrary's, regenerated with an added f projector that was set by agreement with VASP."], "structure": {"cell": {"a": 5.086, "b": 8.167, "c": 3.922}, "sites": [["Sm", "2a", 0, 0, 0], ["Ni", "4f", 0.25, 0.25, 0.5], ["Ni", "4i", 0, 0.342, 0], ["Si", "2c", 0.5, 0, 0.5]], "relaxed_in": "r²SCAN", "starting_structure": "a calculated one from the Materials Project"}, "values": {"filled_shells": {"Sm 5d": {"electrons_per_atom": 2.4, "centre_eV": -2.94, "lower_mark_eV": -6.3, "upper_mark_eV": -0.7}, "Ni 3d": {"electrons_per_atom": 8.9, "centre_eV": -2.02, "lower_mark_eV": -3.6, "upper_mark_eV": -0.8}, "Si 3p": {"electrons_per_atom": 3.1, "centre_eV": -4.29, "lower_mark_eV": -6.3, "upper_mark_eV": -1.3}}, "states_at_the_fermi_level_per_eV_per_atom": 0.62, "mean_states_per_eV_per_atom_in_ranges_from_the_fermi_level": {"−1.5 to 0 eV": 1.61, "−0.3 to 0 eV": 0.57, "0 to 0.3 eV": 0.56, "0 to 1.5 eV": 0.55}, "shares_at_the_fermi_level_percent": {"Ni 3d": 60, "Sm 5d": 13, "Si 3p": 10, "the rest": 17}, "states_at_the_fermi_level_per_eV_per_atom_of_its_element": {"Sm 5d": 0.5, "Ni 3d": 0.56, "Si 3p": 0.37}}, "ground_state": {"method": "r²SCAN", "program": "our DFT code", "energy_above_hull_meV_per_atom": 0, "magnetic_order_without_4f_moments": "none"}, "notes_on_the_results": {"notes": ["Within 1.5 eV of the Fermi level the density of states, per eV and atom and averaged over about 0.1 eV, is highest (2.98) at −1.15 eV. It stays above half of that from −1.68 to −0.68 eV, which reaches beyond those 1.5 eV. Within 1.5 eV of the Fermi level it is lowest (0.37) at the upper end of that range."]}, "run_times": {"this_property": ["Our DFT code, r²SCAN single point with density of states (6 atoms, 576 k-points, 3,825-point k-mesh for the density of states): 15 s on 16 vCPUs (AMD EPYC)."]}}